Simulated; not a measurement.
{"reaction": "ZrF4(AsH3) → ZrF4 + AsH3", "what": "Loss of AsH3 from (arsine)tetrafluorozirconium as a neutral molecule, in the gas", "ligands": {"AsH3": "arsine"}, "about": "Each species is calculated as one uncharged molecule in vacuum, in its lowest form found, whatever its form in a real solid, liquid or vapour. Molecules are chosen to fill series, and some have never been made.", "series": ["Loss of AsH3 from MF4(AsH3) as a neutral molecule, in the gas", "Loss of L from ZrF4L as a neutral molecule, in the gas", "Loss of AsH3 from Zr(AsH3)Z4 as a neutral molecule, in the gas"], "method": {"program": "The DFT code, in Gaussian basis sets, with all electrons and scalar relativity (X2C).", "structures": "Shapes, conformers and spins were searched with the learned potential OrbMol-v2. The lowest few of each spin were then relaxed in PBE0-D3(BJ), which also gave the harmonic vibrations. That used x2c-TZVPPall on C and H, and the energies' basis on other atoms.", "energies": "Single points on those structures, each with a search for lower electronic states, in x2c-TZVPPall (quadruple zeta from K on) with added diffuse functions, and with no counterpoise correction. Open shells are unrestricted, and so is a singlet where that lowers it. Each species has the spin that is lowest in ωB97M-V, which is the main method. ωB97M(2) is a double hybrid.", "CCSD(T)": "On restricted Hartree–Fock orbitals, in x2c-TZVPPall, plus MP2's change on going to x2c-QZVPPall with added diffuse functions. Hf to Hg instead have cc-pwCVTZ-PP and cc-pwCVQZ-PP, with core potentials. The valence is correlated, with any shells just under it, and the rest is frozen. It isn't extrapolated to a complete basis.", "thermal_terms": "An ideal gas at 1 bar, of rigid rotors with PBE0-D3(BJ)'s unscaled harmonic vibrations. The entropy of modes under about 100 cm⁻¹ is damped by Grimme's formula. Only one conformer counts, so entropies and free energies of floppy molecules are rough. All the methods share these terms, and the spin–orbit shift.", "charges_and_bond_orders": "Intrinsic charges and spin populations come from the DFT code's own form of intrinsic atomic orbitals, and bond orders are Wiberg–Mayer indices in similar orbitals.", "spin_orbit_coupling": "Its shift is that of self-consistent two-component PBE0, in a triple-zeta basis with spin–orbit core potentials on heavy atoms. A light degenerate radical has its first-order lowering instead, and a free F, Cl or Br atom has its hydride's shift plus that lowering (an atom's from the DFT code's built-in PBE atom)."}, "check_against_measurements": "This reaction counts as unchecked, as the check had too few cases like it. On 25 measured binding enthalpies of neutral ligands (mostly CO on transition metals, and amines and ethers on group 13), ωB97M-V is off by a mean of 13 kJ/mol (12%), and misses the marks that were set beforehand.", "check_of_the_search": "Of 139 random reactions that were searched again, with 2.5 times the effort and other random starts, 0 of 263 species and 2 of 32 saddles came out over 4 kJ/mol lower. The largest fall in a barrier was 41 kJ/mol (13%). The reaction enthalpies moved by a mean of 0.1 kJ/mol (0.04%). That leaves out 1 whose repeat hadn't ended.", "products_less_reactants": {"enthalpy_at_298_K_kJ_per_mol": {"ωB97M-V": 27.5, "PBE0-D3(BJ)": 27.4, "r²SCAN-D4": 26.5, "ωB97M(2)": 29.9, "CCSD(T)": 29.0}, "agreement": "The 5 values agree on its sign. They span 3 kJ/mol, or 12% of ωB97M-V's.", "its_parts_kJ_per_mol": {"ωB97M-V electronic energy": 33.8, "spin–orbit shift": 0.0, "PBE0-D3(BJ) zero-point energy": -5.2, "heating to 298 K": -1.0}, "PBE0-D3(BJ)_entropy_at_298_K_J_per_mol_K": 122, "ωB97M-V_Gibbs_energy_at_1_bar_kJ_per_mol": {"298 K": -9, "500 K": -36, "700 K": -63}, "D3(BJ)_dispersion's_part_of_PBE0's_value_kJ_per_mol": 7.7}, "the_broken_bond_in_PBE0-D3(BJ)": {"ligand": "AsH3", "distances_Å": {"Zr–As": 3.117}, "bond_order": 0.24, "relaxed_force_constant_N_per_m": 25, "ligand's_intrinsic_charge_e": 0.13, "ligand's_Bader_charge_e": 0.08, "electronic_energy_to_part_the_unrelaxed_fragments_kJ_per_mol": 47, "their_relaxation_afterwards_kJ_per_mol": {"the rest": -11, "the ligand": -3}}, "ceilings_on_the_rate": {"method": "A rough ceiling, as no path was searched: the equilibrium constant, times the rate at which the two products would rejoin if every collision of hard spheres 5 Å across did so, and at most kT/h. A barrier to rejoining, a change of spin or the need to line up makes the real rate lower, perhaps by powers of ten. It's the forward rate alone, in the high-pressure limit, so a small molecule at a reactor's pressure can be far slower, and a surface far faster. The rates aren't checked against measurements, and an error of 10 kJ/mol changes one 8-fold at 300 °C. The methods share their entropies, whose error can be tenfold too, and isn't in the spread.", "200 °C": "In every method it's at the cap that kT/h sets, 10^13.0 per s, so the energies don't limit it.", "300 °C": "In every method it's at the cap that kT/h sets, 10^13.1 per s, so the energies don't limit it.", "400 °C": "In every method it's at the cap that kT/h sets, 10^13.1 per s, so the energies don't limit it."}, "species": [{"species": "ZrF4(AsH3)", "name": "(arsine)tetrafluorozirconium", "formula": "H3AsF4Zr", "spin": "singlet", "starts_relaxed": {"by the learned potential": 32, "by DFT, until clearly higher": 5}, "in_PBE0-D3(BJ)": {"bonds_to_the_centre": [{"ligand": "F", "count": 3, "distances_Å": {"Zr–F": 1.905}, "bond_order": 0.81, "relaxed_force_constant_N_per_m": 374, "ligand's_intrinsic_charge_e": -0.51}, {"ligand": "F", "count": 1, "distances_Å": {"Zr–F": 1.895}, "bond_order": 0.84, "relaxed_force_constant_N_per_m": 398, "ligand's_intrinsic_charge_e": -0.49}, {"ligand": "AsH3", "count": 1, "distances_Å": {"Zr–As": 3.117}, "bond_order": 0.24, "relaxed_force_constant_N_per_m": 25, "ligand's_intrinsic_charge_e": 0.13}], "angles_degrees": {"As–Zr–F": [77, 78, 179], "F–Zr–F": [103, 115]}, "centre's_charge_e": {"intrinsic": 1.89, "Bader": 2.76}, "dipole_moment_D": 3.54, "highest_filled_level_eV": -8.98, "orbital_gap_eV": 7.98, "zero_point_energy_kJ_per_mol": 83.8, "entropy_at_298_K_J_per_mol_K": 423, "strongest_harmonic_infrared_bands_[cm⁻¹,km/mol]": [[188, 116], [641, 75], [660, 588], [2258, 58], [2277, 84]], "atoms_Å": "Zr 0.000 0.000 0.000; F -0.885 -1.155 1.229; F -0.964 1.575 -0.473; F -0.022 -0.999 -1.610; F 1.864 0.246 0.311; As 0.072 1.698 2.613; H 0.839 1.261 3.833; H 0.651 3.086 2.558; H -1.183 2.085 3.351"}}, {"species": "ZrF4", "name": "zirconium tetrafluoride", "formula": "F4Zr", "spin": "singlet", "starts_relaxed": {"by the learned potential": 16, "by DFT, until clearly higher": 3}, "in_PBE0-D3(BJ)": {"bonds_to_the_centre": [{"ligand": "F", "count": 4, "distances_Å": {"Zr–F": 1.891}, "bond_order": 0.84, "relaxed_force_constant_N_per_m": 410, "ligand's_intrinsic_charge_e": -0.49}], "angles_degrees": {"F–Zr–F": [109, 110]}, "centre's_charge_e": {"intrinsic": 1.98, "Bader": 2.78}, "dipole_moment_D": 0.0, "highest_filled_level_eV": -12.21, "orbital_gap_eV": 11.0, "zero_point_energy_kJ_per_mol": 21.3, "entropy_at_298_K_J_per_mol_K": 322, "strongest_harmonic_infrared_bands_[cm⁻¹,km/mol]": [[173, 78], [680, 639]], "atoms_Å": "Zr 0.000 0.000 0.000; F -0.240 1.356 -1.296; F 0.973 0.693 1.466; F 0.957 -1.440 -0.766; F -1.689 -0.608 0.596"}}, {"species": "AsH3", "name": "arsine", "formula": "H3As", "smiles": "[AsH3]", "spin": "singlet"}], "run_times": ["search over shapes, conformers and spins, with the learned potential OrbMol-v2, 3 runs (4 to 9 atoms): 16 to 58 s each on 4 vCPUs (AMD EPYC).", "PBE0-D3(BJ) relaxations and vibrations, in the DFT code, 3 runs (4 to 9 atoms): 25 to 694 s each on 4 vCPUs (AMD EPYC).", "single points in four functionals, with PBE0's charges and bond orders, in the DFT code, 3 runs (4 to 9 atoms): 11 to 103 s each on 4 vCPUs (AMD EPYC).", "PBE0 single points without and with spin–orbit coupling, in the DFT code, 3 runs (4 to 9 atoms): 3 to 14 s each on 4 vCPUs (AMD EPYC).", "CCSD(T) in a triple-zeta basis, and MP2 in a quadruple-zeta one, in the DFT code (9 atoms): 79 s on 16 vCPUs (AMD EPYC).", "CCSD(T) in a triple-zeta basis, and MP2 in a quadruple-zeta one, in the DFT code (5 atoms): 29 s on 8 vCPUs (AMD EPYC).", "CCSD(T) in a triple-zeta basis, and MP2 in a quadruple-zeta one, in the DFT code (4 atoms): 5 s on 4 vCPUs (AMD EPYC).", "PBE0-D3(BJ) single points of the two unrelaxed fragments, in the DFT code (5 atoms): 8 s on 4 vCPUs (AMD EPYC)."]}